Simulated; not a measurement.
{"title": "Si₂H₆(g) → Si₂H₅* + H*, at the two atoms of one dimer (bare Ge and bare B) on Ge(001)-2×1", "sort": "dissociative adsorption", "process": "epitaxy on Ge from the vapour, or its doping, pretreatment or contamination", "equation": "Si₂H₆(g) → Si₂H₅* + H*", "surface": "Ge(001)-2×1: rows of dimers, eight to a cell. It is clean. The site is the two atoms of one dimer (Ge and B), which are bare. In the equation, * marks a group on the surface.", "molecules": ["disilane"], "series": [{"series": "dissociative adsorption, as the site's atoms change (reaction: Si₂H₆(g) → Si₂H₅* + H*; crystal: Ge; face: (001)-2×1; cover of the other sites: none; site: the two atoms of one dimer)", "what_changes": "the site's atoms", "here": "at the two atoms of one dimer (bare Ge and bare B)"}, {"series": "dissociative adsorption, as the reaction changes (crystal: Ge; face: (001)-2×1; cover of the other sites: none; at the two atoms of one dimer (bare Ge and bare B))", "what_changes": "the reaction", "here": "Si₂H₆(g) → Si₂H₅* + H*"}], "method": {"slab": "The slab has 7 atomic layers, and was built at the bulk's r²SCAN+rVV10 lattice constants. Its lowest two layers are held, as is the underside's ending of H. The top's reconstruction and cover were chosen, and weren't tested against others. For this record DFT relaxed all but the 64 held atoms of the slab's 144 (BGe₁₁₁H₃₂), in a periodic cell of 16.00 by 16.00 Å at 90° (2.56 nm²) that is 27.5 Å high.", "dft": "Plane-wave PAW DFT in our DFT code, with a cutoff of 510 eV (around which the plane waves fade out), the single k-point (0.25, 0.25), Gaussian smearing of 0.02 eV and a dipole correction. Each gas is one molecule in a box, at the same cutoff. Structures were converged on r²SCAN+rVV10's own forces, to 0.03 eV/Å unless a doubt says otherwise, by our optimiser, in which a learned potential only chooses the next point. Each energy is then a single point with a search for lower electronic states, magnetic ones included. The values in HSE06-D3(BJ), rev-vdW-DF2 and RPBE are such single points on r²SCAN+rVV10's structures, and not those methods' own minima or saddles. RPBE has no dispersion term, so can put a state that dispersion binds, as it does a large adsorbed molecule, far too high.", "search": "Paths were searched with the potential PET-MAD (PET-MAD-S 1.6, learned from r²SCAN without spin), with D3(BJ) added. From 2 choices of reacting atoms it relaxed 333 poses with the bonds half made, tried to climb from 58 of them to saddles, and drove the bonds from 46 other starts, and found 15 paths, repeats included. The choices were of these sorts: Si₂H₅ goes to the Ge atom and H to the B atom; Si₂H₅ goes to the B atom and H to the Ge atom. Some of those tries were on this slab with its other bare atoms of group IV capped by H, since the potential can let them catch the fragments. A saddle from there was only a first guess on the bare slab. 4 of the lowest paths were then tried in DFT. The record gives one that runs downhill from the gas if there is one, and otherwise the lowest, preferring those without side reactions. Each saddle has a negative curvature in DFT, and was followed down on both sides. A lower path, or another reaction altogether, may exist. Any barrier between the gas and the path's start wasn't searched for in DFT.", "zero_point_terms": "They are harmonic, from the vibrations of 14 atoms at and around the reacting bonds, with all the others held. Each is for r²SCAN+rVV10's own states, and needn't suit a method whose value is between others.", "warnings": "The optimiser's points go through the program's interface for dynamics, which can warn of a trajectory's energy whenever the search jumps to an unrelated structure. A real change of electronic state at a given structure shows against its single point, and is then listed as a doubt."}, "known_errors": ["This sort of step missed our check against measurements. Against 3 measured activation energies of hydrides' and HCl's sticking on Si(001) and Ge(001), with zero-point terms added and the lowest of our mechanisms for each, r²SCAN+rVV10 was off by 0.33 eV on average (98% of their mean size), and too low in each. On the same structures the error was 0.26 eV (77%) in HSE06-D3(BJ), 0.21 eV (62%) in rev-vdW-DF2, 0.19 eV (57%) in RPBE. An apparent activation energy of sticking is only a rough measure of the saddle's energy from the gas.", "In 94 random steps of this kind, a second search with two to four times the tries found a path more than 0.1 eV lower, or one with no barrier, in 6, where barriers averaged 1.0 eV. Six slower ones hadn't ended, and neither search can find a mechanism that wasn't among its routes.", "On our structures, mostly of non-metals, VASP's single points repeated 133 of r²SCAN+rVV10's barriers to 0.008 eV on average (1% of their mean size), and 159 reaction energies to 0.012 eV (1%). A finer k-mesh moved such values by under 0.01 eV on average (under 1%), and by 0.17 eV at most.", "Energies are electronic ones, extrapolated to no smearing, with no zero-point, thermal or entropy terms and no spin–orbit coupling. They hold for this slab and coverage, and the slab's size wasn't varied for this case."], "doubts": ["Some of these results are doubtful; see the notes after them."], "reacting_bonds": {"site_and_mechanism": "Si₂H₅ goes to the Ge atom and H to the B atom", "bonds_to_form": ["Si146–Ge11", "H147–B12"], "bonds_to_break": ["Si146–H147"]}, "outcome": "One saddle was found on the path.", "values": [{"quantity": "barrier", "definition": "The energy of the saddle less that of the adsorbed complex. The path itself starts 0.11 eV above the latter, and no barrier between those two was calculated.", "eV": {"r²SCAN+rVV10": 0.23, "HSE06-D3(BJ)": 0.21, "rev-vdW-DF2": 0.19, "RPBE": 0.04}, "agreement": "The slab's 3 methods with dispersion span 0.04 eV, or 17% of r²SCAN+rVV10's value.", "zero_point_term_to_add_eV": {"r²SCAN+rVV10": -0.04}}, {"quantity": "saddle's energy from the gas", "definition": "The energy of the saddle less that of the reactants apart. It's negative where the saddle lies below the gas's level.", "eV": {"r²SCAN+rVV10": -0.3, "HSE06-D3(BJ)": -0.53, "rev-vdW-DF2": -0.22, "RPBE": 0.45}, "agreement": "The slab's 3 methods with dispersion agree on the sign, and span 0.31 eV, or 103% of r²SCAN+rVV10's value. RPBE, without dispersion, has the opposite sign to r²SCAN+rVV10.", "zero_point_term_to_add_eV": {"r²SCAN+rVV10": -0.02}}, {"quantity": "reverse barrier, with further reactions", "definition": "The energy of the saddle less that of the path's end. It isn't that of the equation as written, since other bonds have changed too (in the path's end, B12–Si146 formed).", "eV": {"r²SCAN+rVV10": 0.46, "HSE06-D3(BJ)": 0.49, "rev-vdW-DF2": 0.42, "RPBE": 0.36}, "agreement": "The slab's 3 methods with dispersion span 0.07 eV, or 15% of r²SCAN+rVV10's value.", "zero_point_term_to_add_eV": {"r²SCAN+rVV10": -0.05}}, {"quantity": "largest rise", "definition": "Each method's own largest rise from one state to a later one, between the reactants and the products, among the states that it calculated. In r²SCAN+rVV10 it's from the adsorbed complex to the saddle.", "eV": {"r²SCAN+rVV10": 0.23, "HSE06-D3(BJ)": 0.21, "rev-vdW-DF2": 0.19, "RPBE": 0.45}, "agreement": "The slab's 3 methods with dispersion span 0.04 eV, or 17% of r²SCAN+rVV10's value.", "zero_point_term_to_add_eV": {"r²SCAN+rVV10": -0.04}}, {"quantity": "adsorption energy", "definition": "The energy of the adsorbed complex less that of the reactants apart. It's negative where the gas binds, before it reacts. Only places near the reacting sites were searched.", "eV": {"r²SCAN+rVV10": -0.53, "HSE06-D3(BJ)": -0.74, "rev-vdW-DF2": -0.41, "RPBE": 0.41}, "agreement": "The slab's 3 methods with dispersion agree on the sign, and span 0.33 eV, or 62% of r²SCAN+rVV10's value. RPBE, without dispersion, has the opposite sign to r²SCAN+rVV10.", "zero_point_term_to_add_eV": {"r²SCAN+rVV10": 0.02}}, {"quantity": "reaction energy, with further reactions", "definition": "The energy of the path's end less that of the reactants apart. It's negative where the step releases energy. The product is the minimum in which this path ends, and may not be the lowest. It isn't that of the equation as written, since other bonds have changed too (in the path's end, B12–Si146 formed).", "eV": {"r²SCAN+rVV10": -0.76, "HSE06-D3(BJ)": -1.02, "rev-vdW-DF2": -0.64, "RPBE": 0.08}, "agreement": "The slab's 3 methods with dispersion agree on the sign, and span 0.38 eV, or 50% of r²SCAN+rVV10's value. RPBE, without dispersion, has the opposite sign to r²SCAN+rVV10.", "zero_point_term_to_add_eV": {"r²SCAN+rVV10": 0.03}}, {"quantity": "reaction energy to the lowest product found", "definition": "The same equation's energy, to the lowest product of a separate search over sites and conformers, which a learned potential proposed and DFT relaxed. No path to that product was calculated. This case's series take this value. Its route or site, before it relaxed: Si₂H₅ goes to the Ge atom and H to the B atom. In it Ge11 is bonded to B12, Si146, Ge23 and Ge27; B12 is bonded to H147, Ge24, Ge28 and Ge11; Si146 is bonded to H148, H149, Si145 and Ge11; H147 is bonded to B12.", "eV": {"r²SCAN+rVV10": -1.88, "HSE06-D3(BJ)": -2.13, "rev-vdW-DF2": -1.62, "RPBE": -0.96}, "agreement": "The slab's 3 methods with dispersion agree on the sign, and span 0.51 eV, or 27% of r²SCAN+rVV10's value. RPBE, without dispersion, has the same sign as r²SCAN+rVV10."}], "rate_constants": {"about": "log₁₀ of rates in s⁻¹ over one saddle at one site, by harmonic transition-state theory. Each takes its method's energies, and r²SCAN+rVV10's quantum vibrations of the atoms that the zero-point terms cover, with those under 50 cm⁻¹ raised to that. The spread is that of the methods with dispersion. It isn't the whole error, since tunnelling, other paths, anharmonic motion and the other atoms' entropy are left out. None is given where a barrier is too low for the theory, or from a molecule that the method binds by under 3kT. They haven't been checked against measurements, and aren't rates of growth or etching.", "tables": [{"of": "From the gas over the saddle. It's for a free site and an ideal gas at 1 Torr, and holds while adsorbed molecules mostly desorb again. None is given where they would mostly fill the site.", "rates": [{"celsius": 300, "log10_per_second": {"r²SCAN+rVV10": 4.4, "HSE06-D3(BJ)": null, "rev-vdW-DF2": 3.7, "RPBE": -2.2}}, {"celsius": 400, "log10_per_second": {"r²SCAN+rVV10": 4.0, "HSE06-D3(BJ)": null, "rev-vdW-DF2": 3.5, "RPBE": -1.5}}, {"celsius": 500, "log10_per_second": {"r²SCAN+rVV10": 3.8, "HSE06-D3(BJ)": null, "rev-vdW-DF2": 3.3, "RPBE": -1.0}}]}, {"of": "From the adsorbed complex over the saddle. The molecule can desorb instead, so this doesn't rank gases by how readily they react.", "rates": [{"celsius": 300, "log10_per_second": {"r²SCAN+rVV10": 10.9, "HSE06-D3(BJ)": 11.1, "rev-vdW-DF2": 11.3, "RPBE": null}, "spread_in_decades": 0.4}, {"celsius": 400, "log10_per_second": {"r²SCAN+rVV10": 11.2, "HSE06-D3(BJ)": 11.4, "rev-vdW-DF2": 11.5, "RPBE": null}, "spread_in_decades": 0.3}, {"celsius": 500, "log10_per_second": {"r²SCAN+rVV10": 11.4, "HSE06-D3(BJ)": 11.6, "rev-vdW-DF2": 11.7, "RPBE": null}, "spread_in_decades": 0.3}]}]}, "notes": ["HSE06-D3(BJ)'s values are less sure, since the program warned of the saddle and the path's end (dispersion reference change)."], "states": {"about": "All of these are r²SCAN+rVV10's, unless a key names another method. An atom's number is its place in the cell, and a bonded neighbour is any atom within about 1.3 times the sum of the covalent radii, which at a saddle can be a mere contact. Energies count from the surface before the step, with any arriving gas far away. An imaginary wavenumber is from DFT's curvature along a direction that the optimiser's model gave, so its size is a lower limit. Stiff vibrations are the harmonic ones above 1300 cm⁻¹, of the atoms around the reacting bonds alone. Bader's charges are left out where their basins were doubtful, and on a slab with covalent bonds between like atoms, where their signs can mislead. Löwdin's are on another scale, and are too positive by the electrons that their orbitals miss, as their mean shows. Atoms' moments are Hirshfeld's. A slab's gap and edges are those of the whole thin slab at its k-points, surface states and underside included, so they aren't the material's own. Those points omit Γ, so they can overstate even the slab's gap, and serve only to compare states. Where a molecule has no bound empty level, its LUMO is a state of its box. The dipole is the whole cell's, and is positive where its positive end is on top.", "in_order": [{"state": "the surface before the step", "is": "a minimum", "bonded_neighbours_Å": {"Ge11": "B12 2.05, Ge23 2.45, Ge27 2.45", "B12": "Ge11 2.05, Ge28 2.06, Ge24 2.06"}, "loewdin_charges_e": {"Ge11": 0.2, "B12": -0.42, "mean of all atoms": 0.03}, "moments_muB": {"cell": 1.0, "Ge11": 0.34, "B12": 0.18}, "gap_eV": {"r²SCAN+rVV10": 0.49, "HSE06-D3(BJ)": 0.75}, "band_edges_from_the_vacuum_eV": {"r²SCAN+rVV10": {"highest_filled": -4.86, "lowest_empty": -4.37}, "HSE06-D3(BJ)": {"highest_filled": -4.89, "lowest_empty": -4.14}}, "dipole_e_Å": -0.07}, {"state": "the arriving gas", "is": "a molecule of Si₂H₆", "lengths_Å": {"Si146–H147": 1.48}, "stiff_vibrations_per_cm": [2209, 2214, 2215, 2216, 2224, 2225], "bonded_neighbours_Å": {"Si146": "H149 1.48, H148 1.48, H147 1.48, Si145 2.34", "H147": "Si146 1.48"}, "loewdin_charges_e": {"Si146": 0.4, "H147": -0.07, "mean of all atoms": 0.05}, "homo_lumo_gap_eV": {"r²SCAN+rVV10": 7.19, "HSE06-D3(BJ)": 7.45}}, {"state": "the adsorbed complex", "is": "a minimum off the path, the lowest that was found with the gas whole, which may lie at another site", "energy_eV": -0.53, "lengths_Å": {"Si146–H147": 1.48, "H152–Ge14": 1.93, "Si145–Ge14": 3.05}, "stiff_vibrations_per_cm": [1729, 2213, 2219, 2227, 2228, 2243], "bonded_neighbours_Å": {"Ge14": "H152 1.93, Ge26 2.47, Ge30 2.47, Ge13 2.58", "Si145": "H151 1.48, H150 1.48, H152 1.56, Si146 2.34", "Si146": "H149 1.48, H147 1.48, H148 1.48, Si145 2.34", "H147": "Si146 1.48", "H152": "Si145 1.56, Ge14 1.93"}, "loewdin_charges_e": {"Ge14": 0.19, "Si145": 0.44, "Si146": 0.4, "H147": -0.07, "H152": -0.07, "mean of all atoms": 0.03}, "moments_muB": {"cell": 1.0, "Ge11": 0.34, "B12": 0.18}, "gap_eV": {"r²SCAN+rVV10": 0.5, "HSE06-D3(BJ)": 0.76}, "dipole_e_Å": 0.16, "other_bonds_since_the_reactants": "Ge14–H152 formed"}, {"state": "the path's start", "is": "a minimum", "energy_eV": -0.42, "lengths_Å": {"Si146–Ge11": 4.38, "H147–B12": 3.04, "Si146–H147": 1.48}}, {"state": "the saddle", "is": "a saddle", "energy_eV": -0.3, "lengths_Å": {"Si146–Ge11": 3.88, "H147–B12": 1.78, "Si146–H147": 1.52}, "angles_deg": {"H147–Si146–Ge11": 49, "Si146–H147–B12": 139}, "imaginary_wavenumber_per_cm": 179, "stiff_vibrations_per_cm": [1862, 1957, 2196, 2206, 2221, 2234], "bonded_neighbours_Å": {"Ge11": "B12 2.10, Ge23 2.46, Ge27 2.46", "B12": "Ge28 2.09, Ge24 2.09, Ge11 2.10", "Si146": "H149 1.48, H148 1.49, H147 1.52, Si145 2.34", "H147": "Si146 1.52"}, "loewdin_charges_e": {"Ge11": 0.12, "B12": -0.41, "Si146": 0.46, "H147": -0.04, "mean of all atoms": 0.03}, "moments_muB": {"cell": 1.0, "Ge11": 0.46}, "gap_eV": {"r²SCAN+rVV10": 0.43, "HSE06-D3(BJ)": 0.73}, "dipole_e_Å": 0.28}, {"state": "the path's end", "is": "a minimum", "energy_eV": -0.76, "lengths_Å": {"Si146–Ge11": 2.7, "H147–B12": 1.23, "Si146–H147": 1.97}, "stiff_vibrations_per_cm": [1808, 2076, 2187, 2195, 2209, 2336], "bonded_neighbours_Å": {"Ge11": "B12 2.36, Ge23 2.50, Ge27 2.50, Si146 2.70", "B12": "H147 1.23, Si146 2.10, Ge28 2.12, Ge24 2.17, Ge11 2.36", "Si146": "H148 1.49, H149 1.50, B12 2.10, Si145 2.37, Ge11 2.70", "H147": "B12 1.23"}, "loewdin_charges_e": {"Ge11": 0.13, "B12": -0.68, "Si146": 0.52, "H147": 0.14, "mean of all atoms": 0.03}, "moments_muB": {"cell": 1.0, "Ge11": 0.44}, "gap_eV": {"r²SCAN+rVV10": 0.43, "HSE06-D3(BJ)": 0.76}, "dipole_e_Å": 0.12, "other_bonds_since_the_reactants": "B12–Si146 formed"}]}, "structures": {"about": "Positions in Å of the reacting groups and the atoms that hold them, with the vacuum along +z. The slab is periodic in its plane, so two bonded atoms may be printed a cell apart. The minima and saddles are r²SCAN+rVV10's.", "the path's start": "Ge11 9.03 8.00 14.95; B12 11.06 8.01 14.65; Ge23 8.11 5.88 14.14; Ge24 11.90 6.20 14.13; Ge27 8.11 10.12 14.13; Ge28 11.88 9.82 14.10; Si145 12.77 11.18 17.59; Si146 11.70 9.19 18.21; H147 12.24 8.05 17.45; H148 11.93 8.97 19.66; H149 10.24 9.33 17.96; H150 13.93 11.00 16.69; H151 11.77 12.06 16.84; H152 13.16 12.02 18.76", "the saddle": "Ge11 9.00 8.01 15.07; B12 11.09 8.02 14.78; Ge23 8.12 5.91 14.13; Ge24 11.88 6.20 14.11; Ge27 8.12 10.10 14.12; Ge28 11.85 9.82 14.04; Si145 12.77 10.82 17.51; Si146 11.72 8.73 17.73; H147 11.79 7.97 16.42; H148 12.43 7.92 18.75; H149 10.28 8.87 18.08; H150 13.97 10.74 16.65; H151 11.83 11.84 16.91; H152 13.13 11.35 18.85", "the path's end": "Ge11 8.93 7.92 15.19; B12 11.28 8.10 15.07; Ge23 8.14 5.83 14.08; Ge24 11.77 6.25 14.06; Ge27 8.18 10.06 14.12; Ge28 11.87 9.83 14.00; Si145 12.36 10.51 17.43; Si146 10.74 8.85 16.96; H147 12.06 7.78 15.97; H148 10.79 7.79 18.01; H149 9.48 9.64 17.17; H150 13.71 10.26 16.88; H151 11.91 11.85 16.79; H152 12.44 10.87 18.87"}, "notes_on_the_results": {"doubts": ["At the path's end both halves lie nearest to B12, for the atoms' sizes. So one hasn't wholly moved to its own site, and the way on to there wasn't calculated.", "By the path's end, B12–Si146 formed too. The equation doesn't show that, and the energies include it.", "One of the potential's lowest adsorbed complexes reacted as DFT relaxed it, by this step or another, so there may be a way with no barrier, or a deeper well before the saddle."]}, "run_times": ["relaxations with the learned potential PET-MAD and D3(BJ) (144 atoms): 30 s on 8 vCPUs (Intel Xeon).", "a run of our DFT code that needed more memory, 2 runs (144 atoms): 340 to 517 s each on 16 vCPUs (AMD EPYC).", "r²SCAN+rVV10 relaxation in our DFT code, with the learned potential PET-MAD choosing the steps, 2 runs (144 atoms): 231 to 290 s each on 32 vCPUs (AMD EPYC).", "r²SCAN+rVV10 single point in our DFT code, with a search for lower electronic states, 12 runs (144 to 152 atoms): 245 to 1,397 s each on 16 vCPUs (AMD EPYC, Intel Xeon, Intel Xeon 6975P-C).", "search for the step's paths with the learned potential PET-MAD and D3(BJ), 3 runs (152 to 166 atoms): 2,448 to 5,010 s each on 16 vCPUs (Intel Xeon).", "r²SCAN+rVV10 relaxation in our DFT code, with the learned potential PET-MAD choosing the steps, 7 runs (144 to 152 atoms): 434 to 6,156 s each on 16 vCPUs (AMD EPYC, Intel Xeon).", "r²SCAN+rVV10 relaxation of a molecule in our DFT code, with the learned potential PET-MAD choosing the steps (8 atoms): 16 s on 8 vCPUs (AMD EPYC).", "r²SCAN+rVV10 single point of a molecule in our DFT code, with a search for lower electronic states (8 atoms): 25 s on 8 vCPUs (AMD EPYC).", "r²SCAN+rVV10 search for saddles and their ends in our DFT code, with the learned potential PET-MAD choosing the steps (152 atoms): 15,897 s on 16 vCPUs (Intel Xeon).", "rev-vdW-DF2 single point of a molecule in our DFT code, with a search for lower electronic states (8 atoms): 11 s on 8 vCPUs (AMD EPYC).", "RPBE single point of a molecule in our DFT code, with a search for lower electronic states (8 atoms): 6 s on 8 vCPUs (AMD EPYC).", "HSE06-D3(BJ) single point of a molecule in our DFT code, with a search for lower electronic states (8 atoms): 13 s on 8 vCPUs (AMD EPYC).", "rev-vdW-DF2 single point in our DFT code, with a search for lower electronic states, 2 runs (144 to 152 atoms): 283 to 453 s each on 16 vCPUs (AMD EPYC, Intel Xeon).", "RPBE single point in our DFT code, with a search for lower electronic states, 2 runs (144 to 152 atoms): 278 s each on 16 vCPUs (AMD EPYC).", "HSE06-D3(BJ) single point in our DFT code, with a search for lower electronic states (144 atoms): 37 s on one H200.", "rev-vdW-DF2 single points on 3 structures in our DFT code, with a search for lower electronic states (152 atoms): 968 s on 16 vCPUs (Intel Xeon).", "RPBE single points on 3 structures in our DFT code, with a search for lower electronic states (152 atoms): 1,213 s on 16 vCPUs (Intel Xeon).", "HSE06-D3(BJ) single points on 3 structures in our DFT code, with a search for lower electronic states (152 atoms): 125 s on one H100.", "r²SCAN+rVV10 force constants by finite differences in our DFT code, 4 runs (144 to 152 atoms): 2,102 to 10,018 s each on 16 vCPUs (AMD EPYC, Intel Xeon).", "r²SCAN+rVV10 force constants by finite differences in our DFT code (8 atoms): 80 s on 8 vCPUs (AMD EPYC).", "search for the lowest product with the learned potential PET-MAD and D3(BJ) (152 atoms): 321 s on 16 vCPUs (Intel Xeon).", "HSE06-D3(BJ) single point in our DFT code, with a search for lower electronic states (152 atoms): 44 s on one H100."]}